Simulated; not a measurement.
{"formula": "Sr2AuSi3", "space_group": "Fmmm", "property": "optical response and colour of a metal", "method": {"name": "r²SCAN", "program": "dft", "known_error": "In our tests on 21 metals, its reflectance near 633 nm missed the measured one by 4 percentage points in the median, but by 19 to 28 in copper, TiN and AuAl₂, and in an earlier test by 38 in VN."}, "notes": ["The spectrum is that of independent particles, without local fields or spin–orbit coupling. The free electrons' damping isn't calculated, but taken as 0.1 eV. The transitions between bands are smeared by 0.1 eV, and their lifetimes, which would smooth peaks and dips, are left out.", "A reflectance is a flat surface's at normal incidence, and the colour is that of its mirror reflection in daylight. They and ε are means over polarisations. The film is free-standing and has that mean ε, and the sunlight is AM1.5G. The sphere is far smaller than the wavelength, and a value for a range is a mean over photon energy.", "The lowest plasmon is taken as the first energy at which ε₁ rises through zero with an ε₂ under 2, or under 5 if that zero is sharp. The strongest peak of energy loss can lie far higher. Over 8 eV ε₁ often grazes zero, so the plasmon can be many eV wide, and another zero could have counted. Its energy hasn't been tested against measurement."], "structure": {"cell": {"a": 8.367, "b": 9.34, "c": 14.479}, "sites": [["Sr", "8f", 0.25, 0.25, 0.25], ["Sr", "8h", 0, 0.2482, 0], ["Au", "8i", 0, 0, 0.3337], ["Si", "8i", 0, 0, 0.1634], ["Si", "16n", 0.2456, 0, 0.0816]], "relaxed_in": "r²SCAN", "starting_structure": "a calculated one, made by putting other elements into a structure from the Materials Project or the Crystallography Open Database and relaxing it with the learned potential PET-OMat"}, "values": {"unscreened_plasma_energy_of_free_electrons_eV": 1.75, "least_unscreened_plasma_energy_over_polarisations_eV": 1.37, "polarisation_of_plasmon_and_onset": "along a", "lowest_plasmon_eV": 13.03, "interband_onset_eV": null, "reflectance_percent": {"450 nm": 45, "550 nm": 42, "633 nm": 39, "650 nm": 39}, "permittivity_at_633_nm": {"ε1": 13, "ε2": 14}, "interband_ε2": {"0.5 eV": 14, "0.75 eV": 27, "1 eV": 15, "1.25 eV": 7.6, "1.5 eV": 8.1, "2 eV": 14, "3 eV": 12, "5 eV": 6.7}, "colour_CIELAB": {"L*": 70, "a*": -2, "b*": -3, "C*": 4}, "sunlight_absorbed_by_an_opaque_piece_percent": 59, "daylight_through_a_10_nm_film_percent": 26, "width_of_hyperbolic_range_eV": 0.0, "absorption_of_a_small_sphere_in_water_um2_per_um3": {"400 to 700 nm": 10, "700 to 1350 nm": 6.3}, "mean_interband_ε2_from_800_to_2500_nm": 15}, "ground_state": {"method": "r²SCAN", "program": "dft", "energy_above_hull_meV_per_atom": 0, "magnetic_order": "none"}, "notes_on_the_results": {"notes": ["The free electrons' plasma energy is 1.75 eV (2.1 along a, 1.4 along b and 1.7 along c). The plasmon is given for light polarised along a, where the crystal conducts best. That polarisation's ε₁ first rises through zero at 0.37 eV, but with an ε₂ of 14 that is too damped to count as a plasmon. The lowest zero that is sharp, or has little loss, is the plasmon at 13.03 eV.", "Up to 8 eV, the mean ε₂ of the transitions between bands has local peaks of 27 at 0.8 eV, 17 at 2.4 eV and 15 at 3.6 eV. For light polarised along a, the ε₂ of the transitions between bands is already over 1 at 0.3 eV, the lowest energy that is looked at, so no onset is given. A clear window, in which it stays under 1 just above the plasmon, is looked for only where the plasmon lies under 5 eV.", "At 633 nm, by axis, ε is 17 + 18i along a, 4.5 + 3.6i along b and 18 + 19i along c. Depending on the polarisation, it reflects 48% along a, 20% along b and 49% along c, a contrast of 29 points.", "Between 0.5 and 5 eV, a small sphere of it in water absorbs with its most prominent peak at 1.12 eV, where its cross-section for each volume is 7.8 μm² per μm³ and ε is −0.38 + 9.2i for the polarisation that absorbs most. By 5 eV that cross-section has risen further, to 74. The sphere's plasmon needs ε₁ near −3.5 and a small ε₂.", "From 3.54 eV to 6.46 eV, ε₁ is negative for one polarisation and positive for another, and that is the widest of several such stretches. But to count as hyperbolic it has to be larger in size than ε₂ in both, and no such range is 0.05 eV wide. Within that stretch it comes nearest at 4.72 eV, where ε is −4.1 + 7.5i along a, 4.3 + 7.0i along b and −4.3 + 6.7i along c."]}, "run_times": {"this_property": ["r²SCAN single point with independent-particle optics (12 atoms, 243 k-points, 99 empty bands, k·p interpolation between the k-points): 35 min on 4 vCPUs (AMD EPYC)."]}}